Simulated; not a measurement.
{"formula": "Sc2MgGa", "space_group": "P4/mmm", "property": "magnetic ground state among collinear orders", "method": {"name": "r²SCAN", "program": "dft", "known_error": "On metals with no moment on V to Ni or in an f shell in our tests, it told rightly whether a magnet has a net moment or is an antiferromagnet in 4 of 7, gave moments to 7 of 18 that have no magnetic order, and made weak magnets' moments several times too large. Its competing phases and elements may have used any of our builds. Put on one zero, their energies agreed within 0.13 meV per atom in nine of ten, but about one magnetic run in fifty ended in another state."}, "notes": ["The moments are spins alone, and a site's is that within a sphere whose radius is about 0.4 of its atom's shortest bond."], "caution": "Some of these results are doubtful; see the notes after them.", "structure": {"cell": {"a": 4.543, "c": 3.955}, "sites": [["Sc", "2e", 0, 0.5, 0.5], ["Mg", "1a", 0, 0, 0], ["Ga", "1c", 0.5, 0.5, 0]], "relaxed_in": "r²SCAN", "starting_structure": "a calculated one from the Alexandria database"}, "values": {"magnetic_order": "antiferromagnetic", "kind_of_order_is_decided_in_this_method": false, "net_moment_μB_per_formula_unit": 0.0, "site_moments_μB": {"Sc": [0.24, -0.24]}, "list_of_orders": [{"order": "the ground state's order (spins opposed in all of the Sc–Sc pairs at 3.96 Å and none at 4.54 Å)", "energy_meV_per_magnetic_atom": -0.9}, {"order": "parallel spins", "energy_meV_per_magnetic_atom": 0}, {"order": "spins opposed in all of the Sc–Sc pairs at 3.96 Å and half at 4.54 Å (0.2 μB on only half of the Sc)", "energy_meV_per_magnetic_atom": 12.6}, {"order": "no moments", "energy_meV_per_magnetic_atom": 14.0}]}, "ground_state": {"method": "r²SCAN", "program": "dft", "energy_above_hull_meV_per_atom": 52}, "notes_on_the_results": {"notes": ["By their coarse meshes of k-points, the list's energies can be several meV off.", "The magnetic order is undecided, since the lowest states are too close to rank with confidence. One of them has a net moment of 0.6 μB per formula unit, and the values are for another. Spins are parallel out to 3.21 Å, and opposed in all of the Sc–Sc pairs at 3.96 Å and in none at 4.54 Å. The spins form alternating (001) layers, 4.0 Å apart. DFT often gives a metal weak moments that the real one lacks, so this one's may not be real.", "This is the lowest state found from eight collinear starts. The list's distances and energies, per Sc, are from rougher runs with fewer k-points, on the structure relaxed from parallel spins. With the full k-points, and relaxed only where that promised a gain, this state lies 1.7 meV per Sc below parallel spins. Relaxing this order promised next to no gain, so its structure is the one to which the parallel start relaxed."]}}